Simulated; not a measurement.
{"formula": "CoTiF6", "space_group": "R-3", "property": "orbital make-up of the electronic states", "method": {"name": "r²SCAN+U (U = 2.3 eV on Co and 1.4 eV on Ti), with Löwdin's projections of the states", "program": "our DFT code", "known_error": "In our tests on eleven compounds of Cr to Ni, VASP's U, which acts on other orbitals than our DFT code's, gave the d states 1 to 9 points more of the valence edge, in one made the lowest empty state another band's, and moved the d states' centre up by up to 0.4 eV and the anion's p down by up to 0.6 in the five where those were compared, while another choice of orbitals often changes a share by 10 to 60% of itself."}, "notes": ["Our DFT code projects the states on free atoms' orbitals, made orthogonal by Löwdin's method, and our own script averages over energy, so counts and shares are approximate.", "A shell's centre is the mean energy of the middle 80% of its filled states, over all its element's atoms, and its marks are the means around their 10% and 90% points. Its count includes its share of the bonds, so a formally empty shell has one too.", "What a shell has below the lowest energy that is counted, as in the 2s bands of N, O and F, is left out, so its count can be short.", "Energies are from the valence-band top, and states are counted down to −12 eV. A shell may have gaps between its marks, so its centre is a mean and needn't be a level. Weight in a distant band can pull a mark far out, and the centre too.", "The U lowers the filled states of the shell that it acts on and raises the empty ones, so these figures depend on its size.", "The shares of the highest filled and the lowest empty state are means over any states that are degenerate with them. Those within 0.3 eV can differ, since a flatter band nearby can outweigh that state.", "The rest of the states lies in shells that aren't named, such as most elements' outer s, or in no orbital, as between the atoms. Most metals' empty p shells aren't projected on, so their neighbours' counts and shares take in part of that weight.", "The remaining notes are on the crystal's structure and ground state.", "In our tests on five chlorides and bromides, the gap in r²SCAN with a U was up to 1.5 eV too narrow. We have tested no fluoride, whose gap may be several eV too narrow.", "r²SCAN+U can choose the wrong magnetic order, or give one to a crystal that really has none."], "caution": "The crystal's structure or ground state is in some doubt; see the notes after the results.", "structure": {"cell": {"a": 5.193, "c": 13.442}, "sites": [["Co", "3a", 0, 0, 0], ["Ti", "3b", 0, 0, 0.5], ["F", "18f", -0.0517, 0.2656, 0.4195]], "relaxed_in": "r²SCAN+U (U = 2.3 eV on Co and 1.4 eV on Ti)", "starting_structure": "a calculated one from the Open Quantum Materials Database"}, "values": {"filled_shells": {"Co 3d": {"electrons_per_atom": 7.1, "centre_eV": -2.03, "lower_mark_eV": -5.4, "upper_mark_eV": -0.1}, "Ti 3d": {"electrons_per_atom": 1.7, "centre_eV": -4.98, "lower_mark_eV": -6.2, "upper_mark_eV": -3.1}, "F 2p": {"electrons_per_atom": 5.6, "centre_eV": -3.9, "lower_mark_eV": -5.7, "upper_mark_eV": -2.5}}, "shares_within_0.3_eV_of_the_valence_band_top_percent": {"Co 3d": 88, "F 2p": 11, "Ti 3d": 1}, "shares_within_0.3_eV_of_the_conduction_band_bottom_percent": {"Ti 3d": 81, "F 2p": 14, "Co 3d": 2, "the rest": 3}, "shares_of_the_highest_filled_state_percent": {"Co 3d": 86, "F 2p": 13}, "shares_of_the_lowest_empty_state_percent": {"Ti 3d": 76, "F 2p": 11, "Co 3d": 9, "the rest": 3}}, "ground_state": {"method": "r²SCAN+U", "program": "our DFT code", "energy_above_hull_meV_per_atom": 0, "magnetic_order": "antiferromagnetic"}, "notes_on_the_results": {"notes": ["The remaining notes are on the crystal's structure and ground state.", "The electrons with a U may settle in several states, and this is the lowest that a search found in this cell."]}, "run_times": {"this_property": ["Our DFT code, r²SCAN+U single point with density of states (16 atoms, 108 k-points, 1,183-point k-mesh for the density of states, spin-polarised): 99 s on 16 vCPUs (Intel Xeon)."]}}